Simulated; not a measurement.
{"step": "SiH3Cl* → SiH2Cl* + H*", "covered_by": "Br*, 12 in the cell, or 8.8 a nm²", "face": "C54-TiSi₂(111)", "about": "Part of a network of reactions for the thermal atomic layer deposition of TiSi2 on itself. The slab was cut from the crystal at rev-vdW-DF2's lattice (a = 4.805, b = 8.267, c = 8.541 Å), and is 6.9 Å thick, with its lowest 42% of atoms held and Si outermost. In rev-vdW-DF2 it had the lowest surface energy of 26 endings of 9 low-index faces that aren't polar, each in its smallest cell, at chemical potentials midway between those of the film's equilibria with its two neighbouring solids. In rev-vdW-DF2's tests of this slab with Cl, CO and an adatom, a finer k-mesh than the energies' moved an energy of adsorption by up to 0.01 eV (1.1%), a wider cell (where the site was the same) by 0.006 eV (0.5%), and more held layers by 0.04 eV (3.5%), where the percentages are of those energies' mean size. The film is taken to be this form of the crystal, though it may grow in another, or be amorphous.", "method": "Plane-wave PAW DFT in our DFT code. rev-vdW-DF2 made the structures and vibrations, from starts that learned potentials proposed, and r²SCAN+rVV10, optB88-vdW and RPBE are single points on those structures. optB88-vdW is close kin to rev-vdW-DF2, so their agreement shows little. RPBE has no dispersion, so it binds large fragments too weakly, to the slab and to each other. A star marks what is adsorbed. Energies are electronic, with no zero-point energy unless they say so. PET-MAD ran with D3 dispersion. The slab is Ti24Si48, with its lowest 30 atoms held, in a cell of 1.36 nm² by 25 Å, with a dipole correction. Its k-mesh is 2×2 shifted for structures and 3×3 for energies, which are extrapolated from a Gaussian smearing of 0.2 eV. Each energy had a search for lower electronic states. rev-vdW-DF2's also tested for a magnet, and the other methods have spin only where it found one. In a bond or a structure the slab's atoms are marked (s) and the layer's (l), and z is from the slab's highest atom under the layer alone. Atoms count as bonded within 1.22 times the sum of their covalent radii plus 0.1 Å, and hollows of different stacking aren't told apart. Wavenumbers are with the slab held still, so by the reduced mass the stretch of a bond to one of its atoms is too low, by up to about half where that atom is much the lighter. The layer is held still too, so the stretch of a heavy atom's bond to one of its light atoms can be several times too low. The layer's copies are spectators, and whatever the equation names is added to them. Every structure has that same count, which stay whole on the slab but are arranged anew, and its energy is taken against the layer alone, as its own search arranged it, which needn't be the lowest way. What is added can squeeze the spectators into the rest of a small cell, which can cost more than on a wide face at this coverage. Only a metal atom that is added, bare or in a complex, may bond to spectators, and not if one of its ligands is their like. Any other bond to one counts as another species, and so as another step. Whether such a layer would form, or last at a process's temperature, isn't tested here. Each reactant and product is at its lowest found, in a cell of its own with the whole layer. But SiH3Cl* was sought by landing the free molecule, so a lower form may lie behind a barrier. A path may pass through such a form, and the values still count from the given one.", "the_layer_alone_in_rev-vdW-DF2": {"copies_by_their_bonds": {"Br to 1 Si and 1 Ti": 5, "Br to 1 Si": 4, "Br to 1 Si and 2 Ti": 2, "Br to 2 Si and 1 Ti": 1}, "it_rebuilds_the_face": "It moves atoms of the slab by up to about 1.8 Å."}, "search": "The learned potential PET-MAD began 18 scans and 40 guesses with the bonds half made, tried tops in 112 further arrangements of the spectators, and refined the lowest. DFT tried 2 of its lowest paths, and a lower one may exist. Moves between sites, of the spectators too, are taken to be faster than the step.", "known_errors": ["Against 15 barriers of small molecules on Ru, Rh, Ir and NiAl, derived from measurements (three are those of functionals that match molecular beams, one of them RPBE), the mean absolute error was 0.41 eV (46% of the mean size) in rev-vdW-DF2, 0.50 (55%) in r²SCAN+rVV10, 0.35 (39%) in optB88-vdW and 0.16 (18%) in RPBE. On average rev-vdW-DF2 put the 7 from the gas 0.56 eV (77%) too low, the 5 splittings on the surface 0.29 eV (31%) too low and the 3 recombinations 0.28 eV (22%) too high. In rev-vdW-DF2, 29 differences between them of over 0.2 eV (0.87 on average) were 58% off, and 86% had the right sign. So rev-vdW-DF2 missed our pass mark (0.2 eV and 25%, with differences under 50% off and 85% right in sign). RPBE met it. Trends between faces are barely tested. No measured case had a halogen, a precursor or a large ligand, or was on Mo or a silicide.", "That check is of clean faces. Among spectators only two values were checked, water's binding among O on Ru and CO's barrier to burning among O on Rh (with 0.44 of a layer, against the measured 0.5), and the mean absolute error was 0.18 eV (20% of the mean size) in rev-vdW-DF2, 0.33 (37%) in r²SCAN+rVV10, 0.18 (21%) in optB88-vdW and 0.27 (30%) in RPBE. These are too few for a pass.", "A lower arrangement may exist. A fragment that is no step's reactant has seldom had such a start.", "Of 161 random states and tops on covered faces, a search twice as long from another seed found one lower by over 0.1 eV for 29 (18%), by 1.12 eV at most, and only a higher one for 25. It found one for 1 of the 2 that had none.", "In 14 random cases with no spin in the narrower cells, VASP's r²SCAN+rVV10 gave the saddles' heights over their two ends within 0.008 eV of this program's on average (1.0% of their mean size), and 0.04 eV at worst."], "outcome": "The top is a saddle that was converged on DFT's forces, with a negative curvature along its mode. DFT relaxations from its two sides gave the structures before and after it. Those could stop at 0.05 eV/Å, so either may be a shelf and no true minimum.", "top_above_the_free_molecule_eV": {"covered": {"r²SCAN+rVV10": 1.1, "optB88-vdW": 0.93, "RPBE": 2.16, "signs": "agree"}}, "top_above_the_products_eV": {"covered": {"rev-vdW-DF2": 1.08, "r²SCAN+rVV10": 1.25, "optB88-vdW": 1.32, "RPBE": 1.47, "range": "0.39 eV, 30% of their mean size (0.24 eV without RPBE)"}}, "rates": {"about": "By transition-state theory, at kT/h over the highest in free energy of the top and the two sides, with no tunnelling, diffusion or count of equivalent paths. Where two fragments meet, a constant is per site, and is to be multiplied by both coverages. The adsorbate's atoms vibrate harmonically on a rigid slab, with imaginary modes and those under 50 cm⁻¹ raised to that, which understates the entropy of what is loosely bound. They leave out the layer's own vibrations and the entropy of its arrangements. The reactants apart have no energy here, so no rise to them is counted.", "°C": [200, 300, 400], "backward": {"rev-vdW-DF2_zero_point_change_to_the_top_eV": -0.1, "rev-vdW-DF2_prefactor_over_the_top_at_300_°C_per_s": "9.4e+12", "log10_rate_constant_per_s": {"rev-vdW-DF2": [2.5, 4.4, 5.7], "r²SCAN+rVV10": [0.6, 2.9, 4.4], "optB88-vdW": [-0.1, 2.3, 3.9], "RPBE": [-1.7, 0.9, 2.8], "range": [4.2, 3.5, 2.9], "range_without_RPBE": [2.6, 2.1, 1.8]}}}, "in_rev-vdW-DF2": {"apart": {"H*": "H to 1 Si and 1 Ti", "SiH2Cl*": "Si to 1 Si"}, "along_the_path": {"before": {"eV_against_the_top_on_the_structures_mesh": -1.04, "parting_Si1–H3_Å": 1.49, "bonded": "it lies clear of the slab"}, "top": {"eV_against_the_top_on_the_structures_mesh": 0.0, "parting_Si1–H3_Å": 1.75, "bonded": "Si to 1 Si; H to 1 Ti"}, "after": {"eV_against_the_top_on_the_structures_mesh": -1.08, "parting_Si1–H3_Å": 2.95, "bonded": "Si to 1 Si; H to 1 Si and 1 Ti"}}, "at_the_top": {"bonds_to_the_slab_Å": {"Si1–Si(s)": [2.72], "H3–Ti(s)": [2.01]}, "own_bonds_Å": {"Si1–H2": 1.49, "Si1–H3": 1.75, "Si1–H4": 1.49, "Si1–Cl5": 2.07}, "bader_charge_e": -0.12, "bader_charges_e": {"Si1": 2.3, "H2": -0.61, "H3": -0.49, "H4": -0.6, "Cl5": -0.72}, "work_function_eV": {"the_layer_alone": 5.2, "with_it": 5.32}, "wavenumbers_cm-1": "379i 68 90 117 153 312 442 505 600 622 770 893 1172 2114 2166", "to_the_nearest_spectators_Å": ["H4–Br(l) 2.59", "Cl5–Br(l) 3.23", "Si1–Br(l) 3.32"], "structure_Å": "Si1 0.00 0.00 1.85; H2 1.19 0.82 2.19; H3 0.02 0.82 0.30; H4 0.25 -1.35 2.43; Cl5 -1.61 0.70 2.95; Si(s) -1.09 -1.49 -0.14; Ti(s) -0.78 1.24 -1.49; Br(l) 0.18 -3.94 2.30; Br(l) -2.86 1.34 0.04; Br(l) 2.77 -1.55 0.85"}}, "notes": ["In rev-vdW-DF2 the reactant's state has a rearranged layer and slab, which by themselves lie 0.69 eV below those against which the top is taken. The path wasn't joined to it, so no energy or rate is taken from that state.", "On the clean face's lowest proposed path DFT found no saddle, as it only falls towards the products, so there is no top to compare."], "doubts": ["Some of these results are doubtful; see the notes after them."], "notes_on_the_results": {"doubts": ["H*, with the layer, moves an atom of the slab by about 2.14 Å, so it doesn't simply lie on the face as that was cut.", "SiH2Cl*, with the layer, moves an atom of the slab by about 2.26 Å, so it doesn't simply lie on the face as that was cut.", "The top, with the layer, moves an atom of the slab by about 2.28 Å, so it doesn't simply lie on the face as that was cut.", "The layer itself may not last. In rev-vdW-DF2 a structure of it in which one of the slab's atoms left its site lay 0.65 eV lower, and was set aside."]}, "run_times": ["a search for a fragment's layers with the learned potential PET-MAD (96 atoms): 2,700 s on 16 vCPUs (AMD EPYC).", "anneals by molecular dynamics, and relaxations with a learned potential, and not DFT (84 atoms): 110 s on one shared H100.", "relaxations with a learned potential, and not DFT (84 atoms): 3 s on one shared H100.", "rev-vdW-DF2 relaxation of a slab in our DFT code, 5 runs (84 atoms): 79 to 117 s each on 16 vCPUs (AMD EPYC).", "rev-vdW-DF2 single point on a slab in our DFT code, with a search for lower electronic states, 4 runs (84 to 89 atoms): 20 to 773 s each on 16 vCPUs (AMD EPYC, Intel Xeon).", "a search for a fragment's poses with the learned potential PET-MAD (77 atoms): 206 s on 16 vCPUs (AMD EPYC).", "a search for a step's saddles with the learned potential PET-MAD, 2 runs (77 to 89 atoms): 791 to 1,675 s each on 16 vCPUs (AMD EPYC).", "a search for a fragment's poses among spectators with the learned potential PET-MAD (89 atoms): 835 s on 16 vCPUs (Intel Xeon).", "rev-vdW-DF2 search for a saddle and its ends in our DFT code, with the learned potential PET-MAD choosing the steps (89 atoms): 1,493 s on 16 vCPUs (Intel Xeon).", "r²SCAN+rVV10 single point on a slab in our DFT code, with a search for lower electronic states, 2 runs (84 to 89 atoms): 132 to 221 s each on 16 vCPUs (AMD EPYC, Intel Xeon).", "optB88-vdW single point on a slab in our DFT code, with a search for lower electronic states, 2 runs (84 to 89 atoms): 42 to 135 s each on 16 vCPUs (AMD EPYC, Intel Xeon).", "RPBE single point on a slab in our DFT code, with a search for lower electronic states, 2 runs (84 to 89 atoms): 41 to 47 s each on 16 vCPUs (AMD EPYC, Intel Xeon).", "rev-vdW-DF2 force constants of an adsorbate by finite differences in our DFT code (89 atoms): 553 s on 16 vCPUs (Intel Xeon)."]}